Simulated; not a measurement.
{"formula": "HfSnBr6", "space_group": "P-31c", "property": "spin–orbit splittings at the band edges", "method": {"name": "r²SCAN with spin–orbit coupling", "program": "dft", "known_error": "In our tests on 11 semiconductors with no atom heavier than tellurium, r²SCAN's split-off energies were typically 5% under the measured ones (in Carrier and Wei, arXiv:cond-mat/0403409), while its gaps are usually too narrow, and its spin splittings have had only one test against measurement (Sakano et al., arXiv:1205.3005)."}, "notes": ["The bands, and so the gap, were made self-consistent with spin–orbit coupling, with no atom moved.", "The crystal has an inversion, which with time reversal keeps every level twofold, so no band's spins are split.", "Coordinates of k are in the reciprocal axes of the conventional cell.", "The remaining notes are on the crystal's structure and ground state.", "The gap of a halide in r²SCAN+rVV10 is typically 25 to 35% too narrow, by our tests.", "With spin–orbit coupling a gap in r²SCAN+rVV10 is usually too narrow, so it needn't be nearer the real one than the gap without."], "structure": {"cell": {"a": 7.094, "c": 12.248}, "sites": [["Hf", "2c", "1/3", "2/3", 0.25], ["Sn", "2a", 0, 0, 0.25], ["Br", "12i", 0.0317, 0.3686, 0.1255]], "relaxed_in": "r²SCAN+rVV10", "starting_structure": "a guess, made by putting other elements into another crystal's structure, and relaxing or resizing it with learned potentials"}, "values": {"r²SCAN_gap_without_the_coupling_eV": 2.84, "r²SCAN_gap_with_the_coupling_eV": 2.73, "valence_top_at": "near k = (0.1, 0.08, 0.04)", "conduction_bottom_at": "near k = (0.17, 0.17, 0.5)", "valence_spin_splitting_meV": 0, "valence_spin_splitting_coefficient_α_eV_Å": 0, "conduction_spin_splitting_meV": 0, "conduction_spin_splitting_coefficient_α_eV_Å": 0}, "ground_state": {"method": "r²SCAN+rVV10", "program": "dft", "energy_above_hull_meV_per_atom": 0, "magnetic_order": "none"}, "notes_on_the_results": {"notes": ["Without the coupling, neither edge is a threefold level that lies clear of the other bands, so no split-off energy is given."]}, "run_times": {"this_property": ["r²SCAN single point, 2 runs (16 atoms): 17 s (32 k-points) and 24 s (75 k-points) on 4 vCPUs (Intel Xeon).", "r²SCAN single point with band energies, 2 runs (16 atoms, 32 k-points): 8 s (bands at 36 k-points) and 13 s (bands at 26 k-points) on 16 vCPUs (AMD EPYC).", "r²SCAN+SOC single point with band energies (16 atoms, 32 k-points, with a search for the band edges over many further k-points): 25 s on 16 vCPUs (Intel Xeon).", "Together these used 15 vCPU-minutes."]}}